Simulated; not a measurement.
{"formula": "GaAlSb2", "space_group": "I-42d", "property": "point defect", "of": {"defect": "Mg on Ga's site"}, "method": {"name": "HSE06 supercell at one k-point, with the atoms held where r²SCAN+rVV10 left them after a search in PBEsol, and corrected for its size", "program": "VASP 6.6.1, with our DFT code for the band gap and the permittivities, and pydefect 0.10.1 for the correction", "known_error": "Only two deep acceptors' levels were checked, which were 0.06 and 0.13 eV deeper than measured."}, "notes": ["Charges from +1 to −1 were calculated, in a supercell of 48 atoms whose images lie 11.5 Å apart. There, at one mean-value k-point, away from Γ, VASP relaxed six defect structures with PBEsol, and then, with r²SCAN+rVV10, the best at each charge that the defect held. A relaxation stops, often at its first step in the second functional, once it is predicted to gain under 4 meV more in the first or 8 meV in the second, and that gain is counted. One that runs out of steps may have up to 50 meV left. The size correction (after Kumagai and Oba) uses a static permittivity of 13.4 to 13.5 by axis.", "Only the nearest neighbours are listed, so longer bonds may be left out.", "A shallow level's depth isn't the hybrid's own, since the model takes its mass and permittivity from the study in r²SCAN.", "The remaining notes are on the crystal's structure and ground state.", "Without spin–orbit coupling, a narrow gap in r²SCAN+rVV10 of a compound of Sb, Te, Hg or Tl can be too wide as well as too narrow.", "With spin–orbit coupling a gap in r²SCAN+rVV10 is usually too narrow, so it needn't be nearer the real one than the gap without."], "caution": "Some of these results are doubtful; see the notes after them.", "values": {"host_band_gap_eV": 1.42, "stable_charges": [0, -1], "transition_levels": [{"charges": "0/-1", "above_valence_band_eV": 0.02, "below_conduction_band_eV": 1.39, "kind": "shallow acceptor"}]}, "structure": {"cell": {"a": 6.141, "c": 12.228}, "sites": [["Ga", "4a", 0, 0, 0], ["Al", "4b", 0, 0, 0.5], ["Sb", "8d", 0.2476, 0.25, 0.125]], "relaxed_in": "r²SCAN+rVV10", "starting_structure": "a calculated one from the Alexandria database"}, "ground_state": {"method": "r²SCAN+rVV10", "program": "our DFT code", "energy_above_hull_meV_per_atom": 3, "magnetic_order": "none"}, "notes_on_the_results": {"notes": ["VASP then ran HSE06 on two of the defect's structures and on the perfect cell, with the atoms held. Those are the states that were stable in r²SCAN or might become so, and the hybrid hasn't tested any other charge. The valence-band top is the perfect cell's highest level, moved by r²SCAN's step from its k-point to the true top, and the gap of 1.4 eV is HSE06's by our DFT code. These values leave out spin–orbit coupling, which narrows the ground state's gap by 0.21 eV.", "As the Fermi level rises through the gap, the defect's charge goes from 0 to −1. (0/−1) is shallow: no deeper state of its hole was found, and a hydrogen-like model with a calculated band mass of 0.32 free-electron masses binds it by roughly 0.024 eV. No positive state was found to be stable in the gap.", "Counting from the valence-band top, the study from r²SCAN+rVV10's energies, in the same gap, has (0/−1) shallow, about 0.024 eV from the valence-band top by a hydrogen-like model.", "At a charge of −1, it has 4 Sb at 2.73 Å, where Ga had 4 Sb at 2.65 Å.", "In HSE06 some of the charge is in a band at a charge of 0, so that state is left out.", "These further numbers aren't settled. A state at a charge of 0 isn't counted, since some of the charge is in a band. If it is counted, then by HSE06's own states, at 0 and −1, (0/−1) lies 0.10 eV above the valence-band top. The energy of so spread a hole depends on the cell. At its one k-point, the perfect crystal's highest filled level lies 0.20 eV below the valence-band top, and the hole gains up to 0.09 eV by exchange with itself."]}, "run_times": {"this_property": ["Our DFT code, r²SCAN single point, 2 runs (8 atoms): 7 s (36 k-points) and 7 s (200 k-points) on 4 vCPUs (AMD EPYC).", "Our DFT code, r²SCAN single point with band energies, 3 runs (8 atoms): from 7 s (75 k-points, bands at 4 k-points) to 10 s (36 k-points, bands at 49 k-points) on 4 vCPUs (AMD EPYC), summing to 25 s.", "Our DFT code, HSE06 single point with band energies (8 atoms, 75 k-points, bands at 5 k-points): 89 s on 16 vCPUs (AMD EPYC).", "Our DFT code, r²SCAN DFPT Γ-point phonons, permittivity and Born charges with their ground state (8 atoms, 5×5×5 k-mesh, 9×9×9 k-mesh for the density and further k-points of its own for the field's response): 80 s on 16 vCPUs (AMD EPYC).", "pydefect, finite-size charge corrections, 6 runs: 2 to 3 s each on 4 vCPUs (Intel Xeon), summing to 13 s.", "Its runs, timed or not, include those on the perfect crystal, and the semilocal search for the defect's structures."]}}